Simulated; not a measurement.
{"formula": "Sr3Ga2SnSi", "space_group": "Imm2", "property": "Mössbauer parameters", "of": {"nucleus": "119Sn"}, "method": {"name": "r²SCAN", "program": "dft", "known_error": "In our tests its isomer shifts missed 27 measured ones by 0.12 mm/s on average, and its splittings were typically a quarter off, and too large for tin(II)."}, "notes": ["The parameters are for atoms at rest. Velocities are for the γ ray of 23.87 keV. The splitting has the sign of eQVzz, for the excited level's tabulated quadrupole moment Q of −132 mb (Stone, IAEA, INDC(NDS)-0833, 2021).", "The isomer shift is against CaSnO₃ or SnO₂, from the density at the nucleus by a straight line that is fitted to the measured shifts of 27 sites. How well it ranks similar crystals hasn't been tested.", "Spin–orbit coupling is left out, which can move the gradients at and beside Sn. In our tests it moved some heavy elements' by next to nothing, and Bi's in Bi₂Se₃ by over half."], "values": {"sites": {"Sn": {"isomer_shift_mm_per_s": 1.85, "quadrupole_splitting_mm_per_s": 0.67, "Vzz_1e21_V_per_m2": -7.9, "asymmetry": 0.43, "Vzz_axis": "along b"}}}, "structure": {"cell": {"a": 4.312, "b": 4.869, "c": 19.314}, "sites": [["Sr", "2a", 0, 0, 0], ["Sr", "2a", 0, 0, 0.3647], ["Sr", "2b", 0, 0.5, 0.6766], ["Ga", "2b", 0, 0.5, 0.1123], ["Ga", "2b", 0, 0.5, 0.2381], ["Sn", "2a", 0, 0, 0.8192], ["Si", "2a", 0, 0, 0.5421]], "relaxed_in": "r²SCAN", "starting_structure": "a calculated one from the Open Quantum Materials Database"}, "ground_state": {"method": "r²SCAN", "program": "dft", "energy_above_hull_meV_per_atom": 23, "magnetic_order": "none"}, "notes_on_the_results": {"notes": ["By Löwdin's projections, Sn's valence shell holds 1.23 s and 3.06 p electrons, of which the p orbital along the axis of Vzz holds 1.14 electrons, and the two across it 0.96 each on average. These counts move charge from anions to cations, so they compare only between sites with like neighbours, and to about 0.03 electron. In our tests an imbalance of under 0.2 electron followed the gradient poorly. In a few test crystals an s electron was worth about +3.6 mm/s of shift, and a p electron −0.4."]}, "run_times": {"this_property": ["r²SCAN single point with electric field gradients, 2 runs (7 atoms): 15 s (1,125 k-points) and 27 s (2,160 k-points) on 16 vCPUs (AMD EPYC).", "r²SCAN single point (7 atoms, 480 k-points): 37 s on 4 vCPUs (AMD EPYC).", "Together these used 14 vCPU-minutes."]}}